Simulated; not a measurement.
{"material": "Au(001) on Sr-ended SrHfO₃(101) (orthorhombic perovskite structure)", "family": "metal films on oxides and halides", "design": {"metal": "Au(001)", "substrate": "SrHfO3(101):Sr"}, "interface": "Au(001) on Sr-ended SrHfO₃(101) (orthorhombic perovskite structure)", "metal_structure": "fcc", "model": "A clean film on a clean face, at 0 K. It is strained to a common cell with at least six of its atoms to a layer, and never to a smaller one or a multiple of that, even where the two lattices match, so it usually meets the face at many different sites. The work of adhesion is the work to part them, or twice the metal's surface energy if that is less. The contact angle follows from it by the Young–Dupré equation.", "method": "r²SCAN+rVV10 with PAW at 450 eV, in the DFT code. The learned potential PET-MAD searched for the face's reconstruction and the film's placing, and DFT relaxed the lowest that it found, with the ceramic's lower half held and the film's outer layers rigid. There is no dipole correction. Each material's crystal and surface energy, and an insulator's band edges, were calculated once beforehand, and aren't among this design's timed runs.", "check_against_measurements": {"summary": "The work of adhesion was compared with published wetting, mostly read at second hand (Harding 1970, Ogino 1973, Li 1992, Gladkikh 2015, and others). Nearly all is of liquid drops, whose works were divided by 0.78, the median ratio of the liquids' measured tensions to the calculated surface energies. On 46 pairs, changes were 0.73 J/m² off, against 0.84 for predicting none, but changes of substrate alone were no better than predicting none, and Fe, Co and Ni on silica came out about 1 J/m² too low. So the least change is supported only for a change of metal. A single contact angle, fitted to all pairs, does better, at 0.60. Pairs that reacted in the laboratory were left out, though some are allowed here, such as Ti on MgO. The angle was not scored, and the height and the barrier are unchecked. Three pairs that were found later, on Y₂O₃ and BaTiO₃, were missed by 0.4 to 0.6 J/m², and leave those figures nearly as they are. Only 16 of the listed crystals were compared, so the rest are unchecked, as are films of Sb, Bi and compounds.", "properties": {"work of adhesion": {"bar": "missed, with an error in a change of 0.73 J/m² where at most 0.45 was allowed, and 73% of signs right where 80% were needed", "least_change_taken_as_resolved": "0.8 J/m²"}}, "failed": {"a work of adhesion's change between two substrates": "an error in a change of 0.68 J/m², against a bar of 0.45 and 0.60 for predicting no change"}}, "warnings": ["This face's ending names its highest atoms, or an ionic crystal's highest cation, which needn't make up its whole outer plane."], "work_of_adhesion_J_per_m2": 0.92, "work_to_part_J_per_m2": 0.92, "work_to_part_before_sides_relax_J_per_m2": 1.1, "work_to_part_by_PET_MAD_J_per_m2": 0.57, "given_back_as_sides_relax_J_per_m2": {"film": 0.15, "ceramic": 0.02}, "contact_angle_degrees": 110, "metal_surface_energy_J_per_m2": 1.39, "ceramic_surface_energy_mean_of_both_faces_J_per_m2": 1.5, "first_layer_above_highest_ceramic_atom_angstrom": 2.61, "first_layer_to_nearest_ceramic_atom": {"Au–O": {"least_angstrom": 2.43, "mean_angstrom": 3.18, "film_atoms": 8, "film_atoms_near_the_least": 4, "near_means_within_angstrom": 0.35}, "Au–Hf": {"least_angstrom": 4.43, "mean_angstrom": 5.03, "film_atoms": 8, "film_atoms_near_the_least": 4, "near_means_within_angstrom": 0.35}, "Au–Sr": {"least_angstrom": 2.95, "mean_angstrom": 3.35, "film_atoms": 8, "film_atoms_near_the_least": 4, "near_means_within_angstrom": 0.35}}, "in_the_top_angstrom_of_a_cell_of_the_bare_face": "4 O and 4 Sr", "area_angstrom2": 66.4, "film_principal_strains": [-0.0054, -0.0075], "angle_as_laid_between_film_shortest_in_plane_bond_and_face_shortest_repeat_degrees": 44.9, "k_mesh": [3, 3, 1], "electron_barrier_with_HSE06_edges_eV": 3.14, "ceramic_HSE06_gap_on_its_mesh_eV": 5.88, "barrier_range_over_the_middle_atoms_eV": 0.24, "barrier_definition": "The bulk's HSE06 conduction edge, lined up on the electrostatic potential at the slab's middle atoms, less the slab's r²SCAN+rVV10 Fermi level. The range is the span of those atoms' line-ups. That span is between single sites of a thin, relaxed slab, and isn't the mean's error. In 173 test designs the innermost atoms alone moved the mean by at most about 0.25 eV.", "bulk_HSE06_and_r2SCAN_edges_seconds_on_16_CPUs": 79, "crystals": ["SrHfO₃ is indexed in Pnma, with a = 5.781 Å, b = 8.139 Å, c = 5.754 Å, as DFT relaxed it. It started from the Materials Project's entry mp-3378, which PET-MAD relaxed first."], "structure_relaxed_by_PET_MAD": {"cell_angstrom": [[0.0, 8.139, 0.0], [-8.156, 0.0, 0.0], [0.0, 0.0, 30.719]], "elements": ["O", "O", "O", "O", "Hf", "Hf", "Hf", "Hf", "O", "O", "O", "O", "Sr", "Sr", "O", "O", "O", "O", "Sr", "Sr", "O", "O", "O", "O", "Hf", "Hf", "Hf", "Hf", "O", "O", "O", "O", "Sr", "Sr", "O", "O", "O", "O", "Sr", "Sr", "O", "O", "O", "O", "Hf", "Hf", "Hf", "Hf", "O", "O", "O", "O", "Sr", "Sr", "O", "O", "O", "O", "Sr", "Sr", "Au", "Au", "Au", "Au", "Au", "Au", "Au", "Au", "Au", "Au", "Au", "Au", "Au", "Au", "Au", "Au", "Au", "Au", "Au", "Au", "Au", "Au", "Au", "Au", "Au", "Au", "Au", "Au", "Au", "Au", "Au", "Au"], "positions_angstrom": [[-6.122, 2.038, 5.5], [-4.033, 4.129, 5.71], [-4.033, 8.087, 5.711], [-1.865, 6.107, 5.634], [-6.05, 0.064, 5.914], [-2.015, 8.111, 5.94], [-2.015, 4.103, 5.939], [-6.05, 4.012, 5.914], [-2.011, 2.037, 6.118], [-8.111, 0.047, 6.132], [-8.111, 4.029, 6.132], [-6.13, 6.108, 6.062], [-4.105, 6.106, 7.646], [-8.143, 6.106, 7.68], [-5.843, 3.756, 7.849], [-5.844, 0.319, 7.849], [-2.254, 7.852, 7.866], [-2.255, 4.36, 7.866], [-8.049, 2.038, 7.774], [-3.907, 2.037, 7.86], [-1.764, 2.035, 9.518], [-8.105, 4.385, 9.659], [-8.106, 7.824, 9.66], [-5.722, 6.105, 9.631], [-1.977, 0.008, 9.923], [-6.075, 0.005, 9.916], [-6.074, 4.066, 9.916], [-1.978, 4.063, 9.923], [-6.416, 2.035, 10.115], [-4.029, 0.302, 10.154], [-4.029, 3.768, 10.154], [-2.215, 6.104, 10.237], [-0.006, 6.105, 11.835], [-4.142, 6.104, 11.861], [-1.734, 3.761, 11.931], [-1.733, 0.309, 11.931], [-6.287, 7.837, 11.933], [-6.287, 4.372, 11.933], [-3.9, 2.035, 12.014], [-8.008, 2.036, 12.094], [-5.774, 2.036, 13.672], [-4.01, 4.426, 13.77], [-4.01, 7.782, 13.769], [-1.587, 6.105, 13.757], [-6.047, 8.124, 14.048], [-6.047, 4.085, 14.048], [-1.979, 0.007, 14.038], [-1.98, 4.063, 14.038], [-2.383, 2.035, 14.178], [-8.087, 0.363, 14.186], [-8.088, 3.707, 14.186], [-6.355, 6.105, 14.346], [-4.024, 6.105, 15.914], [-0.191, 6.1, 15.921], [-5.841, 3.756, 16.033], [-5.839, 0.319, 16.031], [-2.111, 7.839, 16.029], [-2.112, 4.374, 16.029], [-7.834, 2.032, 16.014], [-4.045, 2.035, 16.029], [-10.074, 12.215, 18.771], [-8.054, 10.179, 19.072], [-14.151, 12.211, 18.799], [-12.096, 10.18, 19.096], [-10.073, 8.139, 18.766], [-8.017, 14.25, 19.027], [-14.15, 8.144, 18.802], [-12.12, 14.249, 19.052], [-10.066, 14.25, 21.029], [-8.036, 12.225, 21.043], [-14.152, 14.249, 21.045], [-12.108, 12.225, 21.056], [-10.069, 10.18, 21.062], [-8.036, 8.136, 21.043], [-14.156, 10.18, 21.051], [-12.107, 8.136, 21.056], [-10.068, 12.216, 23.169], [-8.029, 10.182, 23.169], [-14.146, 12.216, 23.169], [-12.107, 10.182, 23.169], [-10.068, 8.147, 23.169], [-8.029, 14.251, 23.169], [-14.146, 8.147, 23.169], [-12.107, 14.251, 23.169], [-10.068, 14.251, 25.219], [-8.029, 12.216, 25.219], [-14.146, 14.251, 25.219], [-12.107, 12.216, 25.219], [-10.068, 10.182, 25.219], [-8.029, 8.147, 25.219], [-14.146, 10.182, 25.219], [-12.107, 8.147, 25.219]]}, "structure_relaxed_by_DFT": {"cell_angstrom": [[0.0, 8.139, 0.0], [-8.156, 0.0, 0.0], [0.0, 0.0, 30.719]], "elements": ["O", "O", "O", "O", "Hf", "Hf", "Hf", "Hf", "O", "O", "O", "O", "Sr", "Sr", "O", "O", "O", "O", "Sr", "Sr", "O", "O", "O", "O", "Hf", "Hf", "Hf", "Hf", "O", "O", "O", "O", "Sr", "Sr", "O", "O", "O", "O", "Sr", "Sr", "O", "O", "O", "O", "Hf", "Hf", "Hf", "Hf", "O", "O", "O", "O", "Sr", "Sr", "O", "O", "O", "O", "Sr", "Sr", "Au", "Au", "Au", "Au", "Au", "Au", "Au", "Au", "Au", "Au", "Au", "Au", "Au", "Au", "Au", "Au", "Au", "Au", "Au", "Au", "Au", "Au", "Au", "Au", "Au", "Au", "Au", "Au", "Au", "Au", "Au", "Au"], "positions_angstrom": [[-6.122, 2.038, 5.5], [-4.033, 4.129, 5.71], [-4.033, 8.087, 5.711], [-1.865, 6.107, 5.634], [-6.05, 0.064, 5.914], [-2.015, 8.111, 5.94], [-2.015, 4.103, 5.939], [-6.05, 4.012, 5.914], [-2.011, 2.037, 6.118], [-8.111, 0.047, 6.132], [-8.111, 4.029, 6.132], [-6.13, 6.108, 6.062], [-4.105, 6.106, 7.646], [-8.143, 6.106, 7.68], [-5.843, 3.756, 7.849], [-5.844, 0.319, 7.849], [-2.254, 7.852, 7.866], [-2.255, 4.36, 7.866], [-8.049, 2.038, 7.774], [-3.907, 2.037, 7.86], [-1.764, 2.035, 9.518], [-8.105, 4.385, 9.659], [-8.106, 7.824, 9.66], [-5.722, 6.105, 9.631], [-1.977, 0.008, 9.923], [-6.075, 0.005, 9.916], [-6.074, 4.066, 9.916], [-1.978, 4.063, 9.923], [-6.416, 2.035, 10.115], [-4.029, 0.302, 10.154], [-4.029, 3.768, 10.154], [-2.215, 6.104, 10.237], [-0.021, 6.105, 11.789], [-4.139, 6.105, 11.829], [-1.747, 3.758, 11.94], [-1.747, 0.313, 11.94], [-6.289, 7.842, 11.946], [-6.289, 4.368, 11.945], [-3.914, 2.035, 11.982], [-8.025, 2.035, 12.043], [-5.788, 2.035, 13.714], [-4.019, 4.401, 13.776], [-4.02, 7.81, 13.777], [-1.633, 6.105, 13.736], [-6.059, 8.117, 14.01], [-6.059, 4.093, 14.01], [-1.984, 0.006, 14.001], [-1.984, 4.065, 14.001], [-2.34, 2.035, 14.167], [-8.094, 0.318, 14.166], [-8.094, 3.753, 14.167], [-6.33, 6.105, 14.332], [-4.05, 6.105, 15.832], [-0.172, 6.105, 15.843], [-5.869, 3.777, 16.038], [-5.871, 0.294, 16.038], [-2.121, 7.851, 16.024], [-2.121, 4.36, 16.024], [-7.87, 2.035, 15.926], [-4.069, 2.035, 15.916], [-10.076, 12.234, 18.43], [-8.094, 10.178, 18.87], [-14.16, 12.198, 18.453], [-12.07, 10.178, 18.887], [-10.076, 8.121, 18.429], [-7.996, 14.248, 18.818], [-14.16, 8.158, 18.454], [-12.142, 14.248, 18.843], [-10.069, 14.248, 20.746], [-8.037, 12.225, 20.767], [-14.155, 14.248, 20.782], [-12.115, 12.224, 20.783], [-10.076, 10.179, 20.811], [-8.037, 8.132, 20.767], [-14.16, 10.179, 20.759], [-12.115, 8.134, 20.782], [-10.075, 12.214, 22.85], [-8.036, 10.179, 22.85], [-14.153, 12.214, 22.85], [-12.114, 10.179, 22.85], [-10.075, 8.144, 22.85], [-8.036, 14.249, 22.85], [-14.153, 8.144, 22.85], [-12.114, 14.249, 22.85], [-10.075, 14.249, 24.9], [-8.036, 12.214, 24.9], [-14.153, 14.249, 24.9], [-12.114, 12.214, 24.9], [-10.075, 10.179, 24.9], [-8.036, 8.145, 24.9], [-14.153, 10.179, 24.9], [-12.114, 8.145, 24.9]]}, "run_times": ["search of a film's placings with PET-MAD (92 atoms): 87 s on 16 vCPUs (AMD EPYC).", "r²SCAN+rVV10 relaxation of a slab, 5 runs (32 to 92 atoms): 31 to 434 s each on 16 vCPUs (AMD EPYC).", "r²SCAN+rVV10 levels of a slab (92 atoms): 72 s on 16 vCPUs (AMD EPYC)."]}